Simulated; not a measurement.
{"formula": "Y4MgAg3", "space_group": "Pmmm", "property": "optical response and colour of a metal", "method": {"name": "r²SCAN", "program": "dft", "known_error": "In our tests on 21 metals, its reflectance near 633 nm missed the measured one by 4 percentage points in the median, but by 19 to 28 in copper, TiN and AuAl₂, and in an earlier test by 38 in VN."}, "notes": ["The spectrum is that of independent particles, without local fields or spin–orbit coupling. The free electrons' damping isn't calculated, but taken as 0.1 eV. The transitions between bands are smeared by 0.1 eV, and their lifetimes, which would smooth peaks and dips, are left out.", "A reflectance is a flat surface's at normal incidence, and the colour is that of its mirror reflection in daylight. They and ε are means over polarisations. The film is free-standing and has that mean ε, and the sunlight is AM1.5G. The sphere is far smaller than the wavelength, and a value for a range is a mean over photon energy.", "r²SCAN puts the filled d bands of Ag too high, so any transitions from them begin too low, in a true metal by some tenths of an eV.", "The lowest plasmon is taken as the first energy at which ε₁ rises through zero with an ε₂ under 2, or under 5 if that zero is sharp. The strongest peak of energy loss can lie far higher. Over 8 eV ε₁ often grazes zero, so the plasmon can be many eV wide, and another zero could have counted. Its energy hasn't been tested against measurement."], "structure": {"cell": {"a": 3.68, "b": 5.181, "c": 10.332}, "sites": [["Y", "1a", 0, 0, 0], ["Y", "1c", 0, 0, 0.5], ["Y", "2r", 0, 0.5, 0.26], ["Mg", "1f", 0.5, 0.5, 0], ["Ag", "1h", 0.5, 0.5, 0.5], ["Ag", "2s", 0.5, 0, 0.2408]], "relaxed_in": "r²SCAN", "starting_structure": "a calculated one from the Alexandria database"}, "values": {"unscreened_plasma_energy_of_free_electrons_eV": 3.49, "least_unscreened_plasma_energy_over_polarisations_eV": 3.13, "polarisation_of_plasmon_and_onset": "along a", "lowest_plasmon_eV": 11.21, "interband_onset_eV": null, "reflectance_percent": {"450 nm": 41, "550 nm": 47, "633 nm": 50, "650 nm": 51}, "permittivity_at_633_nm": {"ε1": -3.2, "ε2": 11}, "interband_ε2": {"0.5 eV": 75, "0.75 eV": 48, "1 eV": 30, "1.25 eV": 15, "1.5 eV": 11, "2 eV": 10, "3 eV": 7.3, "5 eV": 4.8}, "plasmonic_quality_−ε1/ε2_at_633_nm": 0.3, "colour_CIELAB": {"L*": 74, "a*": 1, "b*": 7, "C*": 7}, "sunlight_absorbed_by_an_opaque_piece_percent": 41, "daylight_through_a_10_nm_film_percent": 41, "width_of_hyperbolic_range_eV": 0.0, "absorption_of_a_small_sphere_in_water_um2_per_um3": {"400 to 700 nm": 28, "700 to 1350 nm": 8.2}, "mean_interband_ε2_from_800_to_2500_nm": 32}, "ground_state": {"method": "r²SCAN", "program": "dft", "energy_above_hull_meV_per_atom": 13, "magnetic_order": "none"}, "notes_on_the_results": {"notes": ["The free electrons' plasma energy is 3.49 eV (4.1 along a, 3.2 along b and 3.1 along c). The plasmon is given for light polarised along a, where the crystal conducts best. That polarisation's ε₁ first rises through zero at 2.66 eV, but with an ε₂ of 8.0 that is too damped to count as a plasmon. The lowest zero that is sharp, or has little loss, is the plasmon at 11.21 eV.", "Up to 8 eV, the mean ε₂ of the transitions between bands has a local peak of 6.6 at 5.7 eV. For light polarised along a, the ε₂ of the transitions between bands is already over 1 at 0.3 eV, the lowest energy that is looked at, so no onset is given. A clear window, in which it stays under 1 just above the plasmon, is looked for only where the plasmon lies under 5 eV.", "At 633 nm, depending on the polarisation, it reflects 47% along a, 53% along b and 51% along c, a contrast of 6 points.", "Between 0.5 and 5 eV, a small sphere of it in water absorbs with its most prominent peak at 4.76 eV, where its cross-section for each volume is 72 μm² per μm³ and ε is −0.59 + 5.0i for the polarisation that absorbs most. The sphere's plasmon needs ε₁ near −3.5 and a small ε₂.", "From 3.11 eV to 3.54 eV, ε₁ is negative for one polarisation and positive for another, and that is the widest of several such stretches. But to count as hyperbolic it has to be larger in size than ε₂ in both, and no such range is 0.05 eV wide. Within that stretch it comes nearest at 3.19 eV, where ε is −0.02 + 7.7i along a, 0.40 + 6.7i along b and −0.43 + 6.5i along c."]}, "run_times": {"this_property": ["r²SCAN single point with independent-particle optics (8 atoms, 288 k-points, 144-point k-mesh for the optics, 133 bands, k·p interpolation between the k-points): 62 s on 4 vCPUs (AMD EPYC)."]}}